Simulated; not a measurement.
{"formula": "Fe2AuAl", "space_group": "P4mm", "property": "electric field gradients and quadrupole couplings", "method": {"name": "r²SCAN", "program": "dft", "known_error": "These runs use the DFT code's usual PAW data, as the ground state did."}, "notes": ["The gradients are for atoms at rest. Vzz is the tensor's principal value of largest size. A coupling is the size of eQVzz/h, for the isotope's tabulated quadrupole moment Q (Stone, IAEA, INDC(NDS)-0833, 2021). A site's number counts its element's sites in the structure's order.", "Spin–orbit coupling is left out, which can move the gradients at and beside Au. In our tests it moved some heavy elements' by next to nothing, and Bi's in Bi₂Se₃ by over half.", "The gradients are those of the magnetic state, whose order, uneven filling of the orbitals or slight distortion can give a site a gradient or an asymmetry that the structure's symmetry forbids. Where it makes a site's atoms differ, the largest is given. An NQR line leaves out the hyperfine field of that order, which would split it.", "The remaining notes are on the crystal's structure and ground state.", "r²SCAN puts the magnetic metals Cr, Fe and Co too low in energy beside many of their compounds, so one that has been made can seem unstable, most of all where that element is among its competing phases.", "r²SCAN can give a metal moments that are too large, or that the real one lacks, and can choose the wrong order."], "caution": "Some of these results are doubtful; see the notes after them.", "values": {"sites": {"Fe1": {"Vzz_1e21_V_per_m2": 2.07, "asymmetry": 0.0}, "Fe2": {"Vzz_1e21_V_per_m2": 3.58, "asymmetry": 0.0}, "Au": {"Vzz_1e21_V_per_m2": -13.6, "asymmetry": 0.0, "Vzz_axis": "along c (towards a neighbouring Fe)", "isotope": "197Au", "quadrupole_coupling_size_MHz": 179, "highest_NQR_line_MHz": 89.7}, "Al": {"Vzz_1e21_V_per_m2": -0.65, "asymmetry": 0.0, "isotope": "27Al", "quadrupole_coupling_size_MHz": 2.32, "highest_NQR_line_MHz": 0.696}}}, "structure": {"cell": {"a": 3.046, "c": 5.928}, "sites": [["Fe", "1a", 0, 0, 0], ["Fe", "1b", 0.5, 0.5, 0.2035], ["Au", "1a", 0, 0, 0.4906], ["Al", "1b", 0.5, 0.5, 0.7642]], "relaxed_in": "r²SCAN", "starting_structure": "a calculated one from the Alexandria database"}, "ground_state": {"method": "r²SCAN", "program": "dft", "energy_above_hull_meV_per_atom": 75, "magnetic_order": "ferromagnetic", "kind_of_order_is_decided_in_this_method": false}, "notes_on_the_results": {"notes": ["By Löwdin's projections in the DFT code, Au's d orbitals hold 9.62 electrons, and dxy + dx²−y² − (dxz + dyz)/2 − dz² is +0.03, with z along the axis of Vzz. These counts move charge from anions to cations, so they compare only between sites with like neighbours, and to about 0.03 electron. A positive imbalance makes Vzz more positive, but uneven p orbitals, which aren't counted, often outweigh it.", "The gradient at Au is less sure than the known error says. Those of linear gold(I) were 11 to 38% too small, and those of square-planar gold(III) up to 1.9 mm/s off, most of all where the measured one is near zero.", "At Fe1, Fe2 and Al, a coarser mesh of k-points may change the gradient by up to a quarter, or by 0.04 × 10²¹ V/m² where it is small.", "The remaining notes are on the crystal's structure and ground state.", "The magnetic order is undecided, since the lowest states are too close to rank with confidence."]}, "run_times": {"this_property": ["r²SCAN single point with electric field gradients (4 atoms, 17,576 k-points, spin-polarised): 72 s on 16 vCPUs (Intel Xeon).", "r²SCAN single point with electric field gradients on a coarser k-mesh as a check (4 atoms, 7,056 k-points, spin-polarised): 2.0 min on 4 vCPUs (Intel Xeon).", "r²SCAN single point (4 atoms, 3,872 k-points, spin-polarised): 3.3 min on 4 vCPUs (Intel Xeon).", "Together these used 40 vCPU-minutes."]}}